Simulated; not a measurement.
{"formula": "TiTcRhGe", "space_group": "F-43m", "property": "band gap", "method": {"name": "HSE06, without phonons or spin–orbit coupling, but for the values that name the coupling", "program": "dft", "known_error": "In our tests on 13 compounds of Ru, Rh or Os without moments, to which it gave under 2.3 eV, HSE06's gap was always wider than the measured one, by 0.35 eV on average."}, "notes": ["The change that spin–orbit coupling makes to the gap is from HSE06 made self-consistent with it."], "values": {"band_gap_eV": 0.61, "gap_type": "indirect", "valence_top_at": "Γ", "conduction_bottom_at": "X", "least_direct_gap_eV": 0.68, "least_direct_gap_at": "Γ", "band_gap_with_spin_orbit_eV": 0.6, "least_direct_gap_with_spin_orbit_eV": 0.66}, "structure": {"cell": {"a": 6.078}, "sites": [["Ti", "4a", 0, 0, 0], ["Tc", "4c", 0.25, 0.25, 0.25], ["Rh", "4d", 0.75, 0.75, 0.75], ["Ge", "4b", 0.5, 0.5, 0.5]], "relaxed_in": "r²SCAN", "starting_structure": "a calculated one from the Alexandria database"}, "ground_state": {"method": "r²SCAN", "program": "dft", "energy_above_hull_meV_per_atom": 0, "band_gap_eV": 0.16, "magnetic_order": "none"}, "run_times": {"this_property": ["HSE06 single point with band energies, 2 runs (4 atoms, 7×7×7 k-mesh): 7 s (bands at 3 k-points) and 8 s (bands at 2 k-points) on 16 vCPUs (AMD EPYC).", "r²SCAN+SOC single point with band energies (4 atoms, 6×6×6 k-mesh, with a search for the band edges over many further k-points): 9 s on 4 vCPUs (Intel Xeon).", "HSE06+SOC single point with band energies, 2 runs (4 atoms, 7×7×7 k-mesh, bands at 2 k-points): 87 s to 3.6 min each on 16 vCPUs.", "Together these used 85 vCPU-minutes."]}}